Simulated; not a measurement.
{"series": "ZrBr4* → ZrBr3* + Br*, on the clean faces of conductors", "what_changes": "the face", "about": "These values are gathered from the members' own records, and the series may have further members that aren't given here. A pair of members is compared in the methods that have both. The methods disagree on it if two put it in opposite orders, each by more than any stated margin, and it's otherwise too close to tell if one is within that margin. Signs are counted likewise. A percentage is null where the mean size is within the margin. Agreement between methods doesn't show that they're right.", "quantities": [{"quantity": "the reaction's energy, in eV", "methods_and_checks": ["Plane-wave PAW DFT. rev-vdW-DF2 made the structures and vibrations, from starts that learned potentials proposed, and r²SCAN+rVV10, optB88-vdW and RPBE are single points on those structures. optB88-vdW is close kin to rev-vdW-DF2, so their agreement shows little, and RPBE has no dispersion, so it binds large fragments too weakly. A star marks what is adsorbed. Each fragment is alone in its cell on a clean face, where a film that grows is crowded and rough. Energies are electronic, with no zero-point energy unless they say so. Against 9 binding energies of H, O and small molecules on Ru, Rh and Ir, derived from measurements, the mean absolute error was 0.33 eV (29% of the mean size) in rev-vdW-DF2, 0.49 (43%) in r²SCAN+rVV10, 0.33 (29%) in optB88-vdW and 0.29 (25%) in RPBE. In rev-vdW-DF2, all of them were too strong. RPBE's error is mostly that of NH₃ and two alkanes, which it binds too weakly or not at all. In rev-vdW-DF2, 7 differences between them of over 0.2 eV (0.61 on average) were 25% off, and 100% had the right sign. So rev-vdW-DF2 missed our pass mark (0.2 eV and 25%, with differences under 50% off and 85% right in sign). Trends between faces are barely tested. No measured case had a halogen, a precursor or a large ligand, or was on Mo or a compound. In all 26 whole reactions that were checked against tabulated enthalpies (of metal halides, carbonyls and RuO₄), all four methods put the way from the gaseous precursor to the film too far uphill, by a mean 1.6 to 1.9 eV a molecule (47% to 57% of the mean size). Their spread doesn't show this error, and how it's shared among the steps is unknown."], "members": [{"member": "D0₂₃-ZrAl₃(110)", "rev-vdW-DF2": 0.32, "r²SCAN+rVV10": 0.4, "optB88-vdW": 0.33, "RPBE": 0.18}, {"member": "ZrSi₂(021)", "rev-vdW-DF2": -0.87, "r²SCAN+rVV10": -0.97, "optB88-vdW": -0.78, "RPBE": -0.75}], "agreement": {"margin": 0.05, "all methods but RPBE": {"on_each_member's_sign": {"agree": 2, "disagree": 0}, "on_each_pair's_order": {"agree": 1, "disagree": 0}}, "all methods": {"on_each_member's_sign": {"agree": 2, "disagree": 0}, "on_each_pair's_order": {"agree": 1, "disagree": 0}}, "r²SCAN+rVV10 against rev-vdW-DF2": {"on_each_member's_sign": {"agree": 2, "disagree": 0}, "on_each_pair's_order": {"agree": 1, "disagree": 0}, "mean_difference": -0.01, "mean_absolute_difference_as_percent_of_the_mean_size": 15.1, "mean_absolute_difference_in_changes_between_members_as_percent_of_their_mean_size": 15.1}, "optB88-vdW against rev-vdW-DF2": {"on_each_member's_sign": {"agree": 2, "disagree": 0}, "on_each_pair's_order": {"agree": 1, "disagree": 0}, "mean_difference": 0.05, "mean_absolute_difference_as_percent_of_the_mean_size": 8.4, "mean_absolute_difference_in_changes_between_members_as_percent_of_their_mean_size": 6.7}, "RPBE against rev-vdW-DF2": {"on_each_member's_sign": {"agree": 2, "disagree": 0}, "on_each_pair's_order": {"agree": 1, "disagree": 0}, "mean_difference": -0.01, "mean_absolute_difference_as_percent_of_the_mean_size": 21.8, "mean_absolute_difference_in_changes_between_members_as_percent_of_their_mean_size": 21.8}}}, {"quantity": "the barrier, as the rise from the reactants to the highest of them, the top and the products, in eV", "methods_and_checks": ["Plane-wave PAW DFT. rev-vdW-DF2 made the structures and vibrations, from starts that learned potentials proposed, and r²SCAN+rVV10, optB88-vdW and RPBE are single points on those structures. optB88-vdW is close kin to rev-vdW-DF2, so their agreement shows little, and RPBE has no dispersion, so it binds large fragments too weakly. A star marks what is adsorbed. Each fragment is alone in its cell on a clean face, where a film that grows is crowded and rough. Energies are electronic, with no zero-point energy unless they say so. Against 15 barriers of small molecules on Ru, Rh, Ir and NiAl, derived from measurements (three are those of functionals that match molecular beams, one of them RPBE), the mean absolute error was 0.41 eV (46% of the mean size) in rev-vdW-DF2, 0.50 (55%) in r²SCAN+rVV10, 0.35 (39%) in optB88-vdW and 0.16 (18%) in RPBE. On average rev-vdW-DF2 put the 7 from the gas 0.56 eV (77%) too low, the 5 splittings on the surface 0.29 eV (31%) too low and the 3 recombinations 0.28 eV (22%) too high. In rev-vdW-DF2, 29 differences between them of over 0.2 eV (0.87 on average) were 58% off, and 86% had the right sign. So rev-vdW-DF2 missed our pass mark (0.2 eV and 25%, with differences under 50% off and 85% right in sign). RPBE met it. Trends between faces are barely tested. No measured case had a halogen, a precursor or a large ligand, or was on Mo or a silicide. In all 26 whole reactions that were checked against tabulated enthalpies (of metal halides, carbonyls and RuO₄), all four methods put the way from the gaseous precursor to the film too far uphill, by a mean 1.6 to 1.9 eV a molecule (47% to 57% of the mean size). Their spread doesn't show this error, and how it's shared among the steps is unknown."], "members": [{"member": "D0₂₃-ZrAl₃(110)", "rev-vdW-DF2": 0.79, "r²SCAN+rVV10": 0.94, "optB88-vdW": 0.76, "RPBE": 0.62}, {"member": "ZrSi₂(021)", "rev-vdW-DF2": 0.31, "r²SCAN+rVV10": 0.23, "optB88-vdW": 0.29, "RPBE": 0.18}], "agreement": {"margin": 0.05, "all methods but RPBE": {"on_each_member's_sign": {"agree": 2, "disagree": 0}, "on_each_pair's_order": {"agree": 1, "disagree": 0}}, "all methods": {"on_each_member's_sign": {"agree": 2, "disagree": 0}, "on_each_pair's_order": {"agree": 1, "disagree": 0}}, "r²SCAN+rVV10 against rev-vdW-DF2": {"on_each_member's_sign": {"agree": 2, "disagree": 0}, "on_each_pair's_order": {"agree": 1, "disagree": 0}, "mean_difference": 0.035, "mean_absolute_difference_as_percent_of_the_mean_size": 20.9, "mean_absolute_difference_in_changes_between_members_as_percent_of_their_mean_size": 47.9}, "optB88-vdW against rev-vdW-DF2": {"on_each_member's_sign": {"agree": 2, "disagree": 0}, "on_each_pair's_order": {"agree": 1, "disagree": 0}, "mean_difference": -0.025, "mean_absolute_difference_as_percent_of_the_mean_size": 4.5, "mean_absolute_difference_in_changes_between_members_as_percent_of_their_mean_size": 2.1}, "RPBE against rev-vdW-DF2": {"on_each_member's_sign": {"agree": 2, "disagree": 0}, "on_each_pair's_order": {"agree": 1, "disagree": 0}, "mean_difference": -0.15, "mean_absolute_difference_as_percent_of_the_mean_size": 27.3, "mean_absolute_difference_in_changes_between_members_as_percent_of_their_mean_size": 8.3}}}]}